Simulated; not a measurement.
{"formula": "Nb3GaC2", "space_group": "P6_3/mmc", "property": "Bader charges", "method": {"name": "r²SCAN, with Bader's analysis of the density", "program": "our DFT code", "known_error": "In our tests on over 100 crystals, our DFT code's and VASP's mean charges of an element differed by 0.01 e in the median, and by about 0.3 e at most, in perchlorates, where our DFT code's match a calculation with all the electrons."}, "notes": ["Sites are numbered by element in the order of the structure's list, and are given only where an element's atoms differ by 0.05 e or more.", "A Bader charge is not an oxidation state: in a salt it's usually smaller, and in an alloy it also counts how the atoms share the space.", "Our own script averages the atoms' charges, and gives any maximum of the density on a bond between two like atoms of a non-metal or metalloid to those atoms.", "Electrons between the atoms, as in an electride, count as an atom's unless the density has a maximum there."], "structure": {"cell": {"a": 3.122, "c": 18.967}, "sites": [["Nb", "2a", 0, 0, 0], ["Nb", "4f", "1/3", "2/3", 0.1348], ["Ga", "2b", 0, 0, 0.25], ["C", "4f", "1/3", "2/3", 0.5696]], "relaxed_in": "r²SCAN", "starting_structure": "a calculated one from the Open Quantum Materials Database"}, "values": {"mean_charges_e": {"Nb": 1.43, "Ga": -0.63, "C": -1.84}, "charges_of_unlike_sites_e": {"Nb1": 1.83, "Nb2": 1.24}, "mean_basin_volumes_Å3": {"Nb": 12.8, "Ga": 19.1, "C": 11.3}}, "ground_state": {"method": "r²SCAN", "program": "our DFT code", "energy_above_hull_meV_per_atom": 0, "magnetic_order": "none"}, "run_times": {"this_property": ["Our DFT code, r²SCAN single point with Bader charges (12 atoms, 768 k-points): 18 s on 4 vCPUs (AMD EPYC)."]}}